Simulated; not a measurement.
{"formula": "Na2Cr2O7·2H2O", "space_group": "P2_1", "property": "relaxed structure and formation energy", "method": {"name": "r²SCAN", "program": "dft", "known_error": "On oxides and halides in our tests, it missed measured formation enthalpies by 0.07 eV per atom and volumes by 1% on average. Its competing phases and elements may have used any of our builds. Put on one zero, their energies agreed within 0.13 meV per atom in nine of ten, but about one magnetic run in fifty ended in another state."}, "notes": ["The hull is built from a list of measured and predicted phases of these elements, in the same method. Most of those were relaxed by a learned potential and then loosely by DFT, which in a few left the potential's cell as it was.", "In our tests the cohesive energies of 22 transition metals missed by 0.4 eV per atom on average, and a compound carries its elements' errors in proportion.", "The formation energy leaves out zero-point energy, which matters with so much hydrogen.", "A label such as Na1 counts that element's sites, in the structure's order.", "The formation energy is relative to bcc Na, antiferromagnetic bcc Cr, O₂ molecules and H₂ molecules.", "Our list of phases has no other structure of this formula, so none was compared.", "In a chromate or an alkali metal's vanadate, the gap in r²SCAN can be too wide, as four were by 15 to 23% in our tests."], "values": {"formation_energy_eV_per_atom": -1.633, "energy_above_hull_meV_per_atom": 1, "cohesive_energy_eV_per_atom": 4.22, "band_gap_eV": 3.07, "gap_is_direct": true, "least_direct_gap_eV": 3.07, "density_g_per_cm3": 2.43, "volume_Å3_per_atom": 11.98, "magnetic_order": "none", "dimensions_of_bonding": 3, "is_polar": true, "nearest_neighbours_Å": {"O–H": 0.97, "Cr–O": 1.6, "Na–O": 2.33}, "neighbours": {"Na1, Na3 and Na4": "6 O at 2.33 to 2.48 Å [NaO₆ octahedron, angles 76 to 107°]", "Na2": "6 O at 2.39 to 2.58 Å [distorted NaO₆ trigonal prism; 1 more O at 3.21 Å]", "Cr1, Cr2, Cr3 and Cr4": "4 O at 1.60 to 1.79 Å [CrO₄ tetrahedron, uneven bonds, angles 106 to 112°]", "O1 and O11": "1 Cr at 1.61 Å and 2 Na at 2.38 to 2.43 Å", "O2, O7, O10 and O12": "2 H at 0.97 Å (104 to 105° apart) and 2 Na at 2.35 to 2.44 Å (Na–O–Na 96 to 105°)", "O3, O5, O6, O8, O9, O13, O14, O15, O16 and O18": "1 Cr at 1.60 to 1.61 Å and 1 Na at 2.33 to 2.42 Å", "O4 and O17": "2 Cr at 1.77 to 1.79 Å (122° apart) and 1 Na at 2.48 to 2.58 Å", "H1, H4, H7 and H8": "1 O at 0.97 Å, facing 1 O at 1.86 to 1.92 Å (O–H···O 162 to 165°)", "H2, H3, H5 and H6": "1 O at 0.97 Å, facing 1 O at 2.00 to 2.20 Å (O–H···O 146 to 161°)"}, "shortest_distances_of_other_pairs_Å": {"Cr–Cr": 3.11, "Na–Cr": 3.48, "Na–Na": 3.53}, "lowest_mixture_of_other_formulas": [{"formula": "Na2Cr2O7", "space_group": "P-1", "share_of_atoms": 0.647, "formation_energy_eV_per_atom": -1.956, "structure_is_from": "the Materials Project"}, {"formula": "H2O", "space_group": "Cmc2_1", "share_of_atoms": 0.353, "formation_energy_eV_per_atom": -1.045, "structure_is_from": "the Materials Project"}], "energy_above_that_mixture_meV_per_atom": 1}, "measured": ["Measured: density 2.348 g/cm³ (monoclinic, 298 K).", "Measured: density 2.34 g/cm³ (298 K).", "Measured: formation enthalpy -2575 kJ/mol for Na2Cr2O7(H2O)2 (298 K)."], "structure": {"cell": {"a": 6.055, "b": 10.669, "c": 12.656, "beta": 95.05}, "sites": [["Na", "2a", 0.0365, 0, 0.2442], ["Na", "2a", 0.1076, 0.4734, 0.4694], ["Na", "2a", 0.3234, -0.0004, 0.7722], ["Na", "2a", 0.3465, 0.5121, 0.9835], ["Cr", "2a", 0.1489, 0.3192, 0.1972], ["Cr", "2a", 0.1618, 0.8178, 0.0119], ["Cr", "2a", 0.3552, 0.7621, 0.5489], ["Cr", "2a", 0.4416, 0.31, 0.6648], ["O", "2a", -0.0013, 0.9055, 0.0732], ["O", "2a", 0.0087, 0.5985, 0.3106], ["O", "2a", 0.1065, 0.6727, 0.0319], ["O", "2a", 0.1148, 0.8479, 0.8742], ["O", "2a", 0.1194, 0.7997, 0.4905], ["O", "2a", 0.1172, 0.3352, 0.3209], ["O", "2a", 0.1349, 0.0819, 0.4201], ["O", "2a", 0.1938, 0.3368, 0.6956], ["O", "2a", 0.2184, 0.1784, 0.1725], ["O", "2a", 0.3157, 0.5894, 0.8056], ["O", "2a", 0.3226, 0.4191, 0.1563], ["O", "2a", 0.3427, 0.1197, 0.9288], ["O", "2a", 0.3818, 0.82, 0.6665], ["O", "2a", 0.3808, 0.6115, 0.5531], ["O", "2a", 0.3904, 0.913, 0.2813], ["O", "2a", 0.4187, 0.8455, 0.0478], ["O", "2a", 0.4331, 0.3243, 0.5248], ["O", "2a", 0.4808, 0.6705, 0.3012], ["H", "2a", 0.0349, 0.1856, 0.6811], ["H", "2a", 0.1137, 0.172, 0.4167], ["H", "2a", 0.151, 0.6042, 0.2814], ["H", "2a", 0.197, 0.1311, 0.9542], ["H", "2a", 0.295, 0.0717, 0.4271], ["H", "2a", 0.3464, 0.6755, 0.7878], ["H", "2a", 0.4049, 0.2039, 0.9281], ["H", "2a", 0.4297, 0.5421, 0.7731]], "relaxed_in": "r²SCAN", "before_relaxation": {"source": "a calculated one from the Materials Project", "space_group": "P2_1", "cell": {"a": 6.207, "b": 10.942, "c": 12.967, "beta": 94.96}, "sites": [["Na", "2a", 0.0396, 0, 0.2447], ["Na", "2a", 0.1192, 0.466, 0.4694], ["Na", "2a", 0.3207, 0.0013, 0.7723], ["Na", "2a", 0.3415, 0.5115, 0.984], ["Cr", "2a", 0.1501, 0.3175, 0.1951], ["Cr", "2a", 0.1617, 0.8183, 0.0121], ["Cr", "2a", 0.3546, 0.7641, 0.5471], ["Cr", "2a", 0.4427, 0.3105, 0.6665], ["O", "2a", 0.0026, 0.9071, 0.0729], ["O", "2a", 0.0166, 0.5932, 0.3151], ["O", "2a", 0.1062, 0.6753, 0.0346], ["O", "2a", 0.1122, 0.8458, 0.875], ["O", "2a", 0.1193, 0.7966, 0.4876], ["O", "2a", 0.1213, 0.3305, 0.3183], ["O", "2a", 0.1276, 0.072, 0.4262], ["O", "2a", 0.1971, 0.3367, 0.697], ["O", "2a", 0.2215, 0.1786, 0.1688], ["O", "2a", 0.3015, 0.5919, 0.8082], ["O", "2a", 0.3221, 0.4179, 0.1568], ["O", "2a", 0.35, 0.1164, 0.9304], ["O", "2a", 0.3755, 0.8266, 0.6618], ["O", "2a", 0.3826, 0.6153, 0.5557], ["O", "2a", 0.3913, 0.9135, 0.2805], ["O", "2a", 0.4171, 0.8454, 0.0469], ["O", "2a", 0.4358, 0.324, 0.5275], ["O", "2a", 0.4806, 0.6725, 0.2987], ["H", "2a", 0.0137, 0.1796, 0.671], ["H", "2a", 0.1187, 0.1605, 0.4359], ["H", "2a", 0.1531, 0.5959, 0.2823], ["H", "2a", 0.2103, 0.1231, 0.9602], ["H", "2a", 0.2831, 0.055, 0.4293], ["H", "2a", 0.311, 0.6791, 0.7929], ["H", "2a", 0.4042, 0.2009, 0.929], ["H", "2a", 0.42, 0.5545, 0.7737]]}}, "notes_on_the_results": {"notes": ["DFT reaches this structure both by itself and after a learned potential has taken the relaxation's first steps. No distortion of lower symmetry was looked for, except any that an order of spins or orbitals brings, so the crystal may be unstable against one.", "Through its 6 O, each Na shares edges with 0 to 2 Na, and corners with 0 to 2 Na (Na–O–Na 104 to 105°) and 4 to 5 Cr. Through their 4 O, Cr1 and Cr2 each share corners with 5 Na and 1 Cr (Cr–O–Cr 122°). Through their 4 O, Cr3 and Cr4 each share corners with 4 Na and 1 Cr (Cr–O–Cr 122°).", "The relaxed crystal is itself among the listed phases, one from the Materials Project, and the Materials Project or the COD lists a sample in its space group.", "No moments survive from a start with parallel spins.", "The band gap is direct, at Γ. The valence bands are as high at the zone-boundary point k = (0, 0, 0.5), to within 0.01 eV. Here k is in the reciprocal axes of the conventional cell."]}, "run_times": {"relaxation_and_ground_state": ["The learned potential PET-OMat, first guess at the structure, which DFT may not use (68 atoms): 24 s on 4 vCPUs (AMD EPYC).", "r²SCAN single point, 3 runs (68 atoms): from 29 s (16 k-points, spin-polarised) to 37 s (54 k-points) on 16 vCPUs (AMD EPYC), summing to 99 s.", "r²SCAN relaxation, 2 runs (68 atoms): 25 s (8 k-points, 7 steps) and 38 s (16 k-points, 8 steps) on 16 vCPUs (AMD EPYC).", "r²SCAN single point with band energies, 2 runs (68 atoms, 16 k-points): 31 s (bands at 20 k-points) and 67 s (bands at 63 k-points) on 16 vCPUs (AMD EPYC).", "Together these used 71 vCPU-minutes."]}}